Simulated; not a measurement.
{"formula": "PdAg", "space_group": "P-6m2", "property": "electric field gradients and quadrupole couplings", "method": {"name": "r²SCAN", "program": "our DFT code", "known_error": "In our tests on 74 crystals, 83 quadrupole couplings of various elements lay typically 10% from the measured ones, and within 25% four times in five, though small ones can be far off."}, "notes": ["The gradients are for atoms at rest. Vzz is the tensor's principal value of largest size. A coupling is the size of eQVzz/h, for the isotope's tabulated quadrupole moment Q (Stone, IAEA, INDC(NDS)-0833, 2021).", "The gradient at Pd is what is left of large parts that cancel. In our repeats of gradients over 0.3 × 10²¹ V/m² that passed our other checks, our DFT code's and VASP's sizes differed by over a quarter at 3 of 36 sites of Pd and 12 of 55 of Pt."], "caution": "Some of these results are doubtful; see the notes after them.", "values": {"sites": {"Pd": {"Vzz_1e21_V_per_m2": -1.47, "asymmetry": 0.0, "Vzz_axis": "along c", "isotope": "105Pd", "quadrupole_coupling_size_MHz": 23.5, "highest_NQR_line_MHz": 7.05}, "Ag": {"Vzz_1e21_V_per_m2": -3.37, "asymmetry": 0.0}}}, "structure": {"cell": {"a": 2.817, "c": 4.653}, "sites": [["Pd", "1a", 0, 0, 0], ["Ag", "1d", "1/3", "2/3", 0.5]], "relaxed_in": "r²SCAN", "starting_structure": "a calculated one from the Materials Project"}, "ground_state": {"method": "r²SCAN", "program": "our DFT code", "energy_above_hull_meV_per_atom": 12, "magnetic_order": "none"}, "notes_on_the_results": {"notes": ["At Pd, a coarser mesh of k-points changes the gradient by 5%.", "By Löwdin's projections, Pd's d orbitals hold 9.45 electrons, and dxy + dx²−y² − (dxz + dyz)/2 − dz² is −0.12, with z along the axis of Vzz. These counts move charge from anions to cations, so they compare only between sites with like neighbours, and to about 0.03 electron. A positive imbalance makes Vzz more positive, but uneven p orbitals, which aren't counted, often outweigh it.", "At Ag, a coarser mesh of k-points may change the gradient by up to a quarter, or by 0.04 × 10²¹ V/m² where it is small.", "The remaining notes are on the crystal's structure and ground state.", "The crystal lies 12 meV per atom above another structure of this formula, one from the Materials Project in space group R-3m."]}, "run_times": {"this_property": ["Our DFT code, r²SCAN single point with electric field gradients, 2 runs (2 atoms): 28 s (15,138 k-points) and 61 s (38,400 k-points) on 4 vCPUs (Intel Xeon).", "Our DFT code, r²SCAN single point (2 atoms, 8,064 k-points): 17 s on 4 vCPUs (Intel Xeon).", "Together these used 7.1 vCPU-minutes."]}}